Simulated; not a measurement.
{"formula": "Ru2Si3", "space_group": "Pbcn", "property": "point defect", "of": {"defect": "Si vacancy", "site": ["Si", "8d", 0.1792, 0.0631, 0.5869]}, "method": {"name": "HSE06 supercell at one k-point, with the atoms relaxed from where r²SCAN left them after a search in PBEsol, and corrected for its size, with r²SCAN's changes of energy in a larger supercell of 160 atoms", "program": "VASP 6.6.1, with our DFT code for the band gap and the permittivities, and pydefect 0.10.1 for the correction", "known_error": "This sort of defect wasn't checked systematically, but donors' levels deeper than 0.1 eV were 0.3 eV from measured ones on average, and anion vacancies' 0.5 eV; those tests had no larger supercell and no relaxation in the hybrid."}, "notes": ["An element's sites are numbered in the order in which the structure lists them.", "The remaining notes are on the crystal's structure and ground state.", "In an intermetallic compound, boride, carbide or silicide of a transition metal, the gap in r²SCAN can be too wide as well as too narrow."], "caution": "Some of these results are doubtful; see the notes after them.", "structure": {"cell": {"a": 11.084, "b": 8.946, "c": 5.536}, "sites": [["Ru", "4c", 0, 0.0399, 0.25], ["Ru", "4c", 0, 0.5761, 0.25], ["Ru", "8d", 0.2456, 0.1877, 0.2372], ["Si", "8d", 0.0739, 0.2062, 0.9428], ["Si", "8d", 0.1328, 0.3972, 0.3964], ["Si", "8d", 0.1792, 0.0631, 0.5869]], "relaxed_in": "r²SCAN", "starting_structure": "a calculated one from the Materials Project"}, "values": {"host_band_gap_eV": 1.09}, "ground_state": {"method": "r²SCAN", "program": "our DFT code", "energy_above_hull_meV_per_atom": 0, "magnetic_order": "none"}, "notes_on_the_results": {"notes": ["Charges from +2 to −4 were calculated, in a supercell of 80 atoms whose images lie 10.5 Å apart. There, at one mean-value k-point, away from Γ, VASP relaxed 52 defect structures with PBEsol, and then, with r²SCAN, the best at each charge that the defect held. A relaxation stops, often at its first step in the second functional, once it is predicted to gain under 4 meV more in the first or 8 meV in the second, and that gain is counted. One that runs out of steps may have up to 50 meV left. The size correction (after Kumagai and Oba) uses a static permittivity of 45 to 81 by axis. Each of three sites of Si had its own search through the charges. The numbers here are for the site Si3, on which the defect costs least in r²SCAN, to within 0.1 eV, in mid-gap.", "VASP then relaxed the perfect cell and seven of the defect's structures in HSE06, on the same lattice. The perfect cell's atoms moved by up to 0.02 Å, which gained 0.05 eV, and the defect's structures were given the same moves beforehand. The valence-band top is the perfect cell's highest level, moved by r²SCAN's step from its k-point to the true top, and the gap of 1.1 eV is HSE06's by our DFT code.", "With r²SCAN, VASP also relaxed the states that are stable or nearly so in a larger supercell, of 160 atoms whose images lie 14.2 Å apart, and corrected them likewise. That changed their energies by −0.08 eV at +2, −0.05 eV at −2 and −0.12 eV at −4. HSE06 wasn't run in that cell, and its energies at those charges are given the same changes.", "As the Fermi level rises through the gap, the defect's charge seems to go from +1 to −2, then −4. (+1/−2) isn't settled: at a charge of −1, its hole might trap itself in so polar a crystal, and no distortion that would trap it was calculated. The charge of +1 may not be stable at all, since the state at a charge of −1 may lie lower. (−2/−4) isn't settled: at a charge of −3, its hole might trap itself in so polar a crystal, and no distortion that would trap it was calculated. The charge of −2 may not be stable at all, since the state at a charge of −3 may lie lower.", "Counting from the valence-band top, the study from r²SCAN's energies, in the same gap, has (0/−1) not settled; (−1/−2) not settled; (−2/−3) not settled; (−3/−4) not settled. Not all of that study's levels are settled.", "At a charge of +1, with one unpaired electron and 78% of the atoms' spin on three Ru, its 5 nearest Ru (at first 2.35 to 2.73 Å away) move by under 0.05 Å on average, and its 4 nearest Si (at first 2.63 to 2.81 Å away) move by up to 0.7 Å outwards and 0.1 Å inwards. At a charge of −2, its 5 nearest Ru (at first 2.35 to 2.73 Å away) move about 0.05 Å outwards, and its 4 nearest Si (at first 2.63 to 2.81 Å away) move about 0.2 Å inwards. At a charge of −4, its 5 nearest Ru (at first 2.35 to 2.73 Å away) move about 0.05 Å outwards, and its 4 nearest Si (at first 2.63 to 2.81 Å away) move by 0.1 to 0.5 Å inwards.", "At a charge of 0 it can rearrange, but the best such structure that was found misses being stable by 0.02 eV where it comes nearest: its 5 nearest Ru (at first 2.35 to 2.73 Å away) move by up to 0.2 Å outwards and 0.1 Å inwards, and its 4 nearest Si (at first 2.63 to 2.81 Å away) move by up to 0.3 Å outwards and 0.2 Å inwards.", "The defect's own relaxation in HSE06 gained 0.12 eV at +1, 0.04 eV at 0, 0.01 eV at −2 and 0.01 eV at −4. At a charge of −2 a carrier has a wide orbital, which in so small a cell gains up to 0.12 eV too much by exchange with itself, so it may be bound that much less.", "The levels on the other sites are only for information, and are from r²SCAN's energies in the first supercell, counted from HSE06's valence-band top. On Si1 it costs 0.13 eV more in mid-gap, and has (0/−1) not settled; (−1/−2) not settled; (−2/−4) unsettled at 0.48 eV. On Si2 it costs 0.33 eV more in mid-gap, and has (0/−1) not settled; (−1/−2) not settled; (−2/−4) unsettled at 0.65 eV. So a lower state on another site may have been missed.", "These further numbers aren't settled. States at a charge of +2, −1 and −3 aren't counted, since a carrier is held only weakly or loosely, and a distortion that wasn't calculated might trap it. If they are counted, then by HSE06's own states, at +2, +1, 0, −1, −2, −3 and −4, (−3/−4) lies 0.01 eV inside the valence band, (+1/−1) lies 0.00 eV above the valence-band top, (−1/−4) lies 0.09 eV above the valence-band top, the metastable (−1/−2) lies 0.15 eV above the valence-band top, the uncounted state at a charge of +2 misses being stable by 0.19 eV and the uncounted state at a charge of −3 misses being stable by 0.10 eV. The energy of so spread a hole depends on the cell. At its one k-point, the perfect crystal's highest filled level lies 0.44 eV below the valence-band top, and the hole gains up to 0.12 eV by exchange with itself.", "The study in r²SCAN has these doubts, which the hybrid hasn't tested. A separate search, for the crystal's doping limits, found this defect lower in the first supercell, with a formation energy at the valence-band top of 3.93 eV at a charge of +1, though perhaps on another site. So a stable charge or a level may be missing or wrong here.", "The remaining notes are on the crystal's structure and ground state.", "Learned potentials relaxed some other structures of this formula and put them higher, and DFT didn't calculate them, so one may still be lower."]}, "run_times": {"this_property": ["Our DFT code, r²SCAN single point (40 atoms, 16 k-points): 28 s on 4 vCPUs (AMD EPYC).", "Our DFT code, HSE06 single point with band energies (40 atoms, 45 k-points, bands at 4 k-points): 5.8 min on 32 vCPUs (AMD EPYC).", "Our DFT code, r²SCAN single point with band energies (40 atoms, 32 k-points, bands at 4 k-points): 14 s on 16 vCPUs (AMD EPYC).", "Our DFT code, r²SCAN DFPT Γ-point phonons, permittivity and Born charges with their ground state (40 atoms, 90 k-points, further k-points of its own for the field's response): 9.1 min on 16 vCPUs (AMD EPYC).", "pydefect, finite-size charge corrections, 71 runs: 2 to 3 s each on 4 vCPUs, summing to 2.8 min.", "Its runs, timed or not, include those on the perfect crystal, and the semilocal search for the defect's structures."]}}